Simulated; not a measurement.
{"formula": "Ta4Ru5Al", "space_group": "P4/mmm", "property": "electric field gradients and quadrupole couplings", "method": {"name": "r²SCAN", "program": "dft", "known_error": "In our tests on 74 crystals, none a known magnet or with a U, 83 quadrupole couplings lay typically 10% from the measured ones, but small ones can be far off, and in four salts with nearly degenerate d orbitals Fe's Mössbauer splittings were mostly 1.6 to 3 times too large."}, "notes": ["The gradients are for atoms at rest. Vzz is the tensor's principal value of largest size. A coupling is the size of eQVzz/h, for the isotope's tabulated quadrupole moment Q (Stone, IAEA, INDC(NDS)-0833, 2021). A site's number counts its element's sites in the structure's order.", "Spin–orbit coupling is left out, which can move the gradients at and beside Ta. In our tests it moved some heavy elements' by next to nothing, and Bi's in Bi₂Se₃ by over half.", "The gradients are those of the magnetic state, whose order, uneven filling of the orbitals or slight distortion can give a site a gradient or an asymmetry that the structure's symmetry forbids. Where it makes a site's atoms differ, the largest is given. An NQR line leaves out the hyperfine field of that order, which would split it."], "caution": "Some of these results are doubtful; see the notes after them.", "structure": {"cell": {"a": 3.072, "c": 16.182}, "sites": [["Ta", "2g", 0, 0, 0.1046], ["Ta", "2g", 0, 0, 0.3108], ["Ru", "1c", 0.5, 0.5, 0], ["Ru", "2h", 0.5, 0.5, 0.2126], ["Ru", "2h", 0.5, 0.5, 0.4069], ["Al", "1b", 0, 0, 0.5]], "relaxed_in": "r²SCAN", "starting_structure": "a calculated one from the Alexandria database"}, "values": {"sites": {"Ta1": {"Vzz_1e21_V_per_m2": 1.36, "asymmetry": 0.0, "isotope": "181Ta", "quadrupole_coupling_size_MHz": 104, "highest_NQR_line_MHz": 22.3}, "Ta2": {"Vzz_1e21_V_per_m2": 6.96, "asymmetry": 0.0, "isotope": "181Ta", "quadrupole_coupling_size_MHz": 533, "highest_NQR_line_MHz": 114}, "Ru1": {"Vzz_1e21_V_per_m2": 2.9, "asymmetry": 0.0, "isotope": "101Ru", "quadrupole_coupling_size_MHz": 32.3, "highest_NQR_line_MHz": 9.69}, "Ru2": {"Vzz_1e21_V_per_m2": -0.91, "asymmetry": 0.0, "isotope": "101Ru", "quadrupole_coupling_size_MHz": 10.1, "highest_NQR_line_MHz": 3.04}, "Ru3": {"Vzz_1e21_V_per_m2": -2.61, "asymmetry": 0.0, "isotope": "101Ru", "quadrupole_coupling_size_MHz": 29.0, "highest_NQR_line_MHz": 8.7}, "Al": {"Vzz_1e21_V_per_m2": -0.8, "asymmetry": 0.0, "Vzz_axis": "along c", "isotope": "27Al", "quadrupole_coupling_size_MHz": 2.84, "highest_NQR_line_MHz": 0.853}}}, "ground_state": {"method": "r²SCAN", "program": "dft", "energy_above_hull_meV_per_atom": 86, "magnetic_order": "ferromagnetic", "kind_of_order_is_decided_in_this_method": false}, "notes_on_the_results": {"notes": ["By Löwdin's projections, Al's p orbital along the axis of Vzz holds 0.85 electrons, and the two across it 0.74 each on average. These counts move charge from anions to cations, so they compare only between sites with like neighbours, and to about 0.03 electron. In our tests an imbalance of under 0.2 electron followed the gradient poorly.", "At Ta1, Ta2, Ru1, Ru2 and Ru3, a coarser mesh of k-points may change the gradient by up to a quarter, or by 0.04 × 10²¹ V/m² where it is small.", "The remaining notes are on the crystal's structure and ground state.", "The magnetic order is undecided, since the lowest states are too close to rank with confidence. DFT often gives a metal weak moments that the real one lacks, so this one's may not be real."]}, "run_times": {"this_property": ["r²SCAN single point with electric field gradients, 2 runs (10 atoms, spin-polarised): 80 s (1,350 k-points) and 91 s (2,646 k-points) on 16 vCPUs (Intel Xeon).", "r²SCAN single point (10 atoms, 576 k-points, spin-polarised): 1.7 min on 4 vCPUs (Intel Xeon).", "Together these used 52 vCPU-minutes."]}}